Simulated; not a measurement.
{"formula": "La5IrS4", "space_group": "I4/mmm", "property": "optical response and colour of a metal", "method": {"name": "r²SCAN+rVV10", "program": "dft", "known_error": "In our tests on 21 metals, its reflectance near 633 nm missed the measured one by 4 percentage points in the median, but by 19 to 28 in copper, TiN and AuAl₂, and in an earlier test by 38 in VN."}, "notes": ["The spectrum is that of independent particles, without local fields or spin–orbit coupling. The free electrons' damping isn't calculated, but taken as 0.1 eV. The transitions between bands are smeared by 0.1 eV, and their lifetimes, which would smooth peaks and dips, are left out.", "A reflectance is a flat surface's at normal incidence, and the colour is that of its mirror reflection in daylight. They and ε are means over polarisations. The film is free-standing and has that mean ε, and the sunlight is AM1.5G. The sphere is far smaller than the wavelength, and a value for a range is a mean over photon energy. The dip is the lowest clear local minimum from 390 to 750 nm, and its place is only rough.", "r²SCAN+rVV10 misplaces the f levels of La, so the transitions from or to them are unreliable.", "The lowest plasmon is taken as the first energy at which ε₁ rises through zero with an ε₂ under 2, or under 5 if that zero is sharp. The strongest peak of energy loss can lie far higher. Over 8 eV ε₁ often grazes zero, so the plasmon can be many eV wide, and another zero could have counted. Its energy hasn't been tested against measurement."], "values": {"unscreened_plasma_energy_of_free_electrons_eV": 3.31, "least_unscreened_plasma_energy_over_polarisations_eV": 2.63, "polarisation_of_plasmon_and_onset": "across c", "lowest_plasmon_eV": 11.64, "interband_onset_eV": null, "reflectance_percent": {"450 nm": 29, "550 nm": 26, "633 nm": 27, "650 nm": 30}, "permittivity_at_633_nm": {"ε1": 0.25, "ε2": 4.8}, "dip_in_reflectance": {"wavelength_nm": 570, "reflectance_percent": 24}, "interband_ε2": {"0.5 eV": 59, "0.75 eV": 26, "1 eV": 14, "1.25 eV": 7.2, "1.5 eV": 7.0, "2 eV": 4.6, "3 eV": 7.3, "5 eV": 5.1}, "colour_CIELAB": {"L*": 58, "a*": 3, "b*": -4, "C*": 5}, "sunlight_absorbed_by_an_opaque_piece_percent": 52, "daylight_through_a_10_nm_film_percent": 63, "width_of_hyperbolic_range_eV": 0.0, "absorption_of_a_small_sphere_in_water_um2_per_um3": {"400 to 700 nm": 21, "700 to 1350 nm": 16}, "mean_interband_ε2_from_800_to_2500_nm": 19}, "structure": {"cell": {"a": 4.173, "c": 29.325}, "sites": [["La", "2a", 0, 0, 0], ["La", "4e", 0, 0, 0.202], ["La", "4e", 0, 0, 0.4032], ["Ir", "2b", 0, 0, 0.5], ["S", "4e", 0, 0, 0.1018], ["S", "4e", 0, 0, 0.3023]], "relaxed_in": "r²SCAN+rVV10", "starting_structure": "a calculated one from the Alexandria database"}, "ground_state": {"method": "r²SCAN+rVV10", "program": "dft", "energy_above_hull_meV_per_atom": 20, "magnetic_order": "none"}, "notes_on_the_results": {"notes": ["The free electrons' plasma energy is 3.31 eV (3.6 across c and 2.6 along c). The plasmon is given for light polarised across c, where the crystal conducts best. That polarisation's ε₁ first rises through zero at 2.03 eV, but with an ε₂ of 6.1 that is too damped to count as a plasmon. The lowest zero that is sharp, or has little loss, is the plasmon at 11.64 eV. By axis, the lowest plasmons are: none under 8 eV (a zero at 2.03 eV is too damped) across c and 1.90 eV (a zero at 0.42 eV is too damped) along c.", "Up to 8 eV, the mean ε₂ of the transitions between bands has local peaks of 7.3 at 3.0 eV and 8.6 at 5.8 eV. For light polarised across c, the ε₂ of the transitions between bands is already over 1 at 0.3 eV, the lowest energy that is looked at, so no onset is given. A clear window, in which it stays under 1 just above the plasmon, is looked for only where the plasmon lies under 5 eV.", "At 633 nm, by axis, ε is −0.09 + 6.4i across c and 0.92 + 1.8i along c. Depending on the polarisation, it reflects 35% across c and 11% along c, a contrast of 24 points.", "Between 0.5 and 5 eV, a small sphere of it in water absorbs with its most prominent peak at 1.76 eV, where its cross-section for each volume is 35 μm² per μm³ and ε is −2.2 + 3.3i for the polarisation that absorbs most. The sphere's plasmon needs ε₁ near −3.5 and a small ε₂.", "From 7.08 eV to 7.64 eV, ε₁ is negative for one polarisation and positive for another, and that is the widest of several such stretches. But to count as hyperbolic it has to be larger in size than ε₂ in both, and no such range is 0.05 eV wide. Within that stretch it comes nearest at 7.47 eV, where ε is 0.49 + 6.1i across c and −0.42 + 5.5i along c."]}, "run_times": {"this_property": ["r²SCAN+rVV10 single point with independent-particle optics (10 atoms, 256 k-points, 128-point k-mesh for the optics, 186 bands, k·p interpolation between the k-points): 95 s on 4 vCPUs (AMD EPYC)."]}}